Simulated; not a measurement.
{"formula": "Sc4GeSiN2", "space_group": "P-6m2", "property": "Bader charges", "method": {"name": "r²SCAN, with Bader's analysis of the density", "program": "our DFT code", "known_error": "In our tests on over 100 crystals, our DFT code's and VASP's mean charges of an element differed by 0.01 e in the median, and by about 0.3 e at most, in perchlorates, where our DFT code's match a calculation with all the electrons."}, "notes": ["A Bader charge is not an oxidation state: in a salt it's usually smaller, and in an alloy it also counts how the atoms share the space.", "Our own script averages the atoms' charges, and gives any maximum of the density on a bond between two like atoms of a non-metal or metalloid to those atoms.", "Electrons between the atoms, as in an electride, count as an atom's unless the density has a maximum there."], "values": {"mean_charges_e": {"Sc": 1.63, "Ge": -1.26, "Si": -1.31, "N": -1.98}, "mean_basin_volumes_Å3": {"Sc": 10.2, "Ge": 26.0, "Si": 25.7, "N": 14.5}}, "structure": {"cell": {"a": 3.228, "c": 13.459}, "sites": [["Sc", "2g", 0, 0, 0.3424], ["Sc", "2h", "1/3", "2/3", 0.1608], ["Ge", "1a", 0, 0, 0], ["Si", "1d", "1/3", "2/3", 0.5], ["N", "2i", "2/3", "1/3", 0.2506]], "relaxed_in": "r²SCAN", "starting_structure": "a calculated one from the Open Quantum Materials Database"}, "ground_state": {"method": "r²SCAN", "program": "our DFT code", "energy_above_hull_meV_per_atom": 138, "magnetic_order": "none"}, "run_times": {"this_property": ["Our DFT code, r²SCAN single point with Bader charges (8 atoms, 900 k-points): 23 s on 4 vCPUs (Intel Xeon)."]}}